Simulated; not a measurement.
{"formula": "La5Ru2", "space_group": "C2/c", "property": "orbital make-up of the electronic states", "method": {"name": "r²SCAN, with Löwdin's projections of the states", "program": "our DFT code", "known_error": "In our tests on 61 crystals, our DFT code and VASP agreed within 0.05 eV on a centre and 1 point on a share nine times in ten, but another choice of orbitals often changes a share by 10 to 60% of itself, and typically moves a centre by 0.1 eV, or by 0.3 for an early metal's d and 0.7 for a metal's p."}, "notes": ["Our DFT code projects the states on free atoms' orbitals, made orthogonal by Löwdin's method, and our own script averages over energy, so counts and shares are approximate.", "A shell's centre is the mean energy of the middle 80% of its filled states, over all its element's atoms, and its marks are the means around their 10% and 90% points. Its count includes its share of the bonds, so a formally empty shell has one too.", "Energies are from the Fermi level, and states are counted down to −12 eV, or −17 for La 5d. A shell may have gaps between its marks, so its centre is a mean and needn't be a level. Weight in a distant band can pull a mark far out, and the centre too.", "Densities of states are of both spins, and are converged to about 5%, except beside narrow peaks and in dips. Those at the Fermi level are averaged over about 0.1 eV, so beside a steep edge they take in its tail.", "The rest of the states lies in shells that aren't named, such as most elements' outer s, or in no orbital, as between the atoms. Most metals' empty p shells aren't projected on, so their neighbours' counts and shares take in part of that weight.", "The d shell of La is wide enough to take in part of the neighbours' states, so its weight in the filled states and at the Fermi level can be too high.", "The f shell of La is empty in the free atom, so its count is mixed in from other states, and its weight in the filled states and at the Fermi level depends much on the projection."], "values": {"filled_shells": {"La 5d": {"electrons_per_atom": 2.2, "centre_eV": -1.59, "lower_mark_eV": -2.7, "upper_mark_eV": -0.3}, "La 4f": {"electrons_per_atom": 0.2, "centre_eV": -1.59, "lower_mark_eV": -2.5, "upper_mark_eV": -0.3}, "Ru 4d": {"electrons_per_atom": 7.4, "centre_eV": -2.06, "lower_mark_eV": -2.7, "upper_mark_eV": -1.2}}, "states_at_the_fermi_level_per_eV_per_atom": 0.95, "mean_states_per_eV_per_atom_in_ranges_from_the_fermi_level": {"−1.5 to 0 eV": 0.89, "−0.3 to 0 eV": 0.9, "0 to 0.3 eV": 0.88, "0 to 1.5 eV": 1.2}, "shares_at_the_fermi_level_percent": {"La 5d": 69, "Ru 4d": 11, "La 4f": 6, "the rest": 14}, "states_at_the_fermi_level_per_eV_per_atom_of_its_element": {"La 5d": 0.91, "La 4f": 0.08, "Ru 4d": 0.36}}, "structure": {"cell": {"a": 16.896, "b": 6.849, "c": 7.305, "beta": 93.37}, "sites": [["La", "4e", 0, 0.073, 0.25], ["La", "8f", 0.0929, 0.3856, 0.8955], ["La", "8f", 0.2145, 0.0709, 0.3309], ["Ru", "8f", 0.1103, 0.2241, 0.5855]], "relaxed_in": "r²SCAN", "starting_structure": "a calculated one from the Materials Project"}, "ground_state": {"method": "r²SCAN", "program": "our DFT code", "energy_above_hull_meV_per_atom": 6, "magnetic_order": "none"}, "notes_on_the_results": {"notes": ["Within 1.5 eV of the Fermi level the density of states, per eV and atom and averaged over about 0.1 eV, is highest (1.78) at the upper end of that range. Within 1.5 eV of the Fermi level it is lowest (0.64) at −1.05 eV."]}, "run_times": {"this_property": ["Our DFT code, r²SCAN single point with density of states (14 atoms, 180 k-points, 1,089-point k-mesh for the density of states): 97 s on 16 vCPUs (AMD EPYC)."]}}